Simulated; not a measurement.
{"formula": "Ba4AgF10", "space_group": "R-3m", "property": "band gap", "method": {"name": "HSE06, without phonons or spin–orbit coupling", "program": "dft", "known_error": "We have no test on such magnets, and in our tests on 44 magnetic insulators of 3d metals HSE06 missed the measured gap by 0.7 eV on average."}, "notes": ["The least direct gap is taken within one spin.", "Coordinates of k are in the reciprocal axes of the conventional cell.", "The remaining notes are on the crystal's structure and ground state.", "r²SCAN can choose the wrong magnetic order, or give one to a crystal that really has none."], "caution": "The crystal's structure or ground state is in some doubt; see the notes after the results.", "structure": {"cell": {"a": 4.363, "c": 50.384}, "sites": [["Ag", "3a", 0, 0, 0], ["Ba", "6c", 0, 0, 0.2023], ["Ba", "6c", 0, 0, 0.3928], ["F", "6c", 0, 0, 0.0414], ["F", "6c", 0, 0, 0.149], ["F", "6c", 0, 0, 0.2559], ["F", "6c", 0, 0, 0.3427], ["F", "6c", 0, 0, 0.4466]], "relaxed_in": "r²SCAN", "starting_structure": "a calculated one from the Alexandria database"}, "values": {"band_gap_eV": 1.64, "gap_type": "indirect", "valence_top_at": "zone-boundary point k = (0, 0.5, 1)", "conduction_bottom_at": "zone-boundary point k = (0, 0, 1.5)", "least_direct_gap_eV": 1.98, "least_direct_gap_at": "zone-boundary point k = (0, 0, 1.5)", "sizes_of_the_largest_moments_within_atomic_spheres_μB": {"Ag": 0.64}}, "ground_state": {"method": "r²SCAN", "program": "dft", "energy_above_hull_meV_per_atom": 55, "band_gap_eV": 0.16, "magnetic_order": "ferromagnetic", "kind_of_order_is_decided_in_this_method": false}, "notes_on_the_results": {"notes": ["Both edges belong to the minority spin.", "The remaining notes are on the crystal's structure and ground state.", "The magnetic order is undecided, since the lowest states are too close to rank with confidence."]}, "run_times": {"this_property": ["HSE06 single point with band energies, 2 runs (15 atoms, 25 k-points, bands at 3 k-points, spin-polarised): 33 to 34 s each on 16 vCPUs (AMD EPYC)."]}}